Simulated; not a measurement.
{"formula": "Tl3InSb2Se6", "space_group": "C2/m", "property": "Mössbauer parameters", "of": {"nucleus": "121Sb"}, "method": {"name": "r²SCAN+rVV10", "program": "dft", "known_error": "In our tests its isomer shifts missed 16 measured ones by 0.5 mm/s on average, and its quadrupole couplings missed 83 measured ones of various elements, three of them Sb's, by 10% in the median."}, "notes": ["The parameters are for atoms at rest. Velocities are for the γ ray of 37.13 keV. The coupling is eQVzz, for the ground level's tabulated quadrupole moment Q of −543 mb (Stone, IAEA, INDC(NDS)-0833, 2021).", "The isomer shift is against InSb, from the density at the nucleus by a straight line that is fitted to the measured shifts of 16 sites. In our tests that line put InSb itself at +0.47 mm/s, and not at zero. How well it ranks similar crystals hasn't been tested.", "Spin–orbit coupling is left out, which can move the gradients at and beside Tl, In and Sb. In our tests it moved some heavy elements' by next to nothing, and Bi's in Bi₂Se₃ by over half.", "The remaining notes are on the crystal's structure and ground state.", "Without spin–orbit coupling, a narrow gap in r²SCAN+rVV10 of a compound of Sb, Te, Hg or Tl can be too wide as well as too narrow.", "With spin–orbit coupling a gap in r²SCAN+rVV10 is usually too narrow, so it needn't be nearer the real one than the gap without."], "structure": {"cell": {"a": 7.121, "b": 12.317, "c": 7.951, "beta": 107.41}, "sites": [["Tl", "2a", 0, 0, 0], ["Tl", "4g", 0, 0.3306, 0], ["In", "2d", 0, 0.5, 0.5], ["Sb", "4h", 0, 0.1667, 0.5], ["Se", "4i", 0.2485, 0, 0.7117], ["Se", "8j", 0.23, 0.3389, 0.7073]], "relaxed_in": "r²SCAN+rVV10", "starting_structure": "a calculated one from the Alexandria database"}, "values": {"sites": {"Sb": {"isomer_shift_mm_per_s": -7.92, "quadrupole_coupling_mm_per_s": -0.13, "Vzz_1e21_V_per_m2": 0.31, "asymmetry": 0.54, "Vzz_axis": "at 55° to its shortest bond (to Se)"}}}, "ground_state": {"method": "r²SCAN+rVV10", "program": "dft", "energy_above_hull_meV_per_atom": 13, "magnetic_order": "none"}, "notes_on_the_results": {"notes": ["By Löwdin's projections, Sb's valence shell holds 1.94 s and 2.40 p electrons, of which the p orbital along the axis of Vzz holds 0.80 electrons, and the two across it 0.80 each on average. These counts move charge from anions to cations, so they compare only between sites with like neighbours, and to about 0.03 electron. In our tests an imbalance of under 0.2 electron followed the gradient poorly. In a few test crystals an s electron was worth about −19 mm/s of shift, and a p electron +1."]}, "run_times": {"this_property": ["r²SCAN+rVV10 single point with electric field gradients (12 atoms, 108 k-points): 13 s on 16 vCPUs (Intel Xeon).", "r²SCAN+rVV10 single point (12 atoms, 108 k-points): 19 s on 16 vCPUs (Intel Xeon).", "Together these used 8.5 vCPU-minutes."]}}